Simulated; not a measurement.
{"formula": "LiGaO2", "space_group": "Pna2_1", "property": "the elastic constants, and the bulk, shear and Young's moduli", "method": {"name": "small strains, starting from the crystal as relaxed in vdW-DF3-opt2", "program": "VASP 6.6.1", "run_in": "vdW-DF3-opt2", "as_run": ["VASP strained the relaxed crystal, in vdW-DF3-opt2."], "in_general": "The cell is strained slightly along each independent direction, its atoms are relaxed, and the elastic constants are read from the stresses, in the ground state's own method and magnetic order. The moduli are Hill's means for a dense polycrystal at 0 K. They say how a perfect crystal gives at first, and nothing of when it yields or breaks. Our DFT code, VASP or ABINIT gives the forces and stresses, and our own scripts fit the constants to them. Outside our DFT code they also relax the atoms, and they correct VASP's stress for its cutoff."}, "notes": ["VASP strained the relaxed crystal, in vdW-DF3-opt2."], "structure": {"cell": {"a": 5.42, "b": 6.371, "c": 5.041}, "sites": [["Li", "4a", 0.0821, 0.1244, 0], ["Ga", "4a", 0.0833, 0.626, -0.0038], ["O", "4a", 0.0714, 0.6148, 0.6252], ["O", "4a", 0.0896, 0.1357, 0.608]], "relaxed_in": "vdW-DF3-opt2", "starting_structure": "a measured one from the Crystallography Open Database"}, "values": {"bulk_modulus_in_GPa": 91, "shear_modulus_in_GPa": 47, "Young's_modulus_in_GPa": 121}, "notes_on_the_results": {"notes": ["Elastic constants in GPa (atoms relaxed under strains of about 1%, x along a and y in the plane of a and b): C₁₁ = 171, C₁₂ = 70.5, C₁₃ = 53.7, C₂₂ = 142, C₂₃ = 52.7, C₃₃ = 158, C₄₄ = 48.6, C₅₅ = 41.2, C₆₆ = 50.3.", "A polycrystal, by Hill's mean: bulk modulus 91.4 GPa, shear modulus 47.3 GPa, Young's modulus 121 GPa, Poisson's ratio 0.28."]}, "run_times": {"this_calculation": ["The learned potential PET-OMat, finite-difference Hessian to precondition DFT's relaxation, 7 runs (16 atoms): 10 to 15 s each on 4 vCPUs (AMD EPYC), summing to 99 s.", "VASP, vdW-DF3-opt2 relaxation in a fixed cell for the elastic constants, 7 runs (16 atoms, 120 k-points): from 87 s (2 steps) to 3.1 min (3 steps) on 32 vCPUs, summing to 18 min.", "Together these used 9.5 vCPU-hours."]}}